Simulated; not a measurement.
{"formula": "Ni5RuZn6", "space_group": "Cmmm", "property": "plasma frequency and Fermi velocity", "method": {"name": "r²SCAN", "program": "The DFT code and BoltzTraP2 26.3.1", "known_error": "In our tests on 28 metals, its plasma frequencies missed the measured ones by 13% in the median and were mostly too high, most of all in the magnets Fe and FeSn, at 1.7 and 2.6 times the measured."}, "notes": ["BoltzTraP2 interpolated the bands from 630 irreducible k-points. The sums over the Fermi surface are at 300 K, without spin–orbit coupling. The plasma frequency is Drude's, unscreened. All electrons are taken to have one mean free path λ, which isn't calculated. Correlations that make electrons heavier are left out."], "structure": {"cell": {"a": 4.037, "b": 12.096, "c": 5.836}, "sites": [["Ni", "2a", 0, 0, 0], ["Ni", "4i", 0, 0.3327, 0], ["Ni", "4j", 0, 0.3329, 0.5], ["Ru", "2d", 0, 0, 0.5], ["Zn", "4l", 0, 0.5, 0.2413], ["Zn", "8n", 0, 0.1694, 0.2468]], "relaxed_in": "r²SCAN", "starting_structure": "a calculated one from the Alexandria database"}, "values": {"plasma_frequency_eV": 4.46, "rms_fermi_velocity_1e5_m_per_s": 5.25, "resistivity_times_mean_free_path_1e-16_ohm_m2": 13.8, "lowest_plasma_frequency_eV": 4.26, "highest_plasma_frequency_eV": 4.71, "resistivity_times_mean_free_path_along_best_axis_1e-16_ohm_m2": 12.6, "resistivity_times_mean_free_path_along_worst_axis_1e-16_ohm_m2": 14.6}, "ground_state": {"method": "r²SCAN", "program": "dft", "energy_above_hull_meV_per_atom": 23, "magnetic_order": "none"}, "notes_on_the_results": {"notes": ["The plasma frequency is 4.71 eV along a, 4.40 along c and 4.26 along b, with a root mean square of 4.46. On their own k-mesh, these sums have 0.33 states per eV and atom at the Fermi level.", "The resistivity times λ is 12.6 × 10⁻¹⁶ Ω m² along a, 14.5 along b and 14.6 along c, with a harmonic mean of 13.8."]}, "run_times": {"this_property": ["r²SCAN single point with band energies, 5 runs (12 atoms, 320 k-points): from 8 s (bands at 102 k-points) to 29 s (bands at 320 k-points) on 16 vCPUs (AMD EPYC), summing to 93 s.", "BoltzTraP2, band interpolation and Boltzmann transport, 3 runs (12 atoms, 7 bands): from 6 s (102 irreducible k-points) to 8 s (630 irreducible k-points) on 4 vCPUs (Intel Xeon), summing to 20 s.", "Together these used 26 vCPU-minutes."]}}